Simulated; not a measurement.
{"formula": "La4Mg3Co2", "space_group": "P2/m", "property": "altermagnetism and spin splitting", "method": {"name": "r²SCAN", "program": "dft", "known_error": "Its classing of a given order agreed with a second analysis for all 137 antiferromagnets in our tests, so it is as sure as the calculated order and structure."}, "notes": ["These values belong to the calculated collinear order, which may well not be the real one, and another order would have others.", "The remaining notes are on the crystal's structure and ground state.", "r²SCAN puts the magnetic metals Cr, Fe and Co too low in energy beside many of their compounds, so one that has been made can seem unstable, most of all where that element is among its competing phases.", "r²SCAN can give a metal moments that are too large, or that the real one lacks, and can choose the wrong order."], "caution": "The crystal's structure or ground state is in some doubt; see the notes after the results.", "structure": {"cell": {"a": 7.987, "b": 3.795, "c": 8.663, "beta": 110.04}, "sites": [["La", "2m", 0.0961, 0, 0.7192], ["La", "2m", 0.3952, 0, 0.1815], ["Mg", "1b", 0, 0.5, 0], ["Mg", "2n", 0.2998, 0.5, 0.4979], ["Co", "2n", 0.3527, 0.5, 0.902]], "relaxed_in": "r²SCAN", "starting_structure": "a calculated one, made by putting other elements into a structure from the Materials Project or the Crystallography Open Database and relaxing it with the learned potential PET-OMat"}, "values": {"is_altermagnet": false, "largest_spin_moment_within_a_sphere_μB": 1.31}, "ground_state": {"method": "r²SCAN", "program": "dft", "energy_above_hull_meV_per_atom": 55, "magnetic_order": "antiferromagnetic", "kind_of_order_is_decided_in_this_method": false}, "notes_on_the_results": {"notes": ["In the calculated order, spins are parallel out to 4.48 Å, and opposed in all of the Co–Co pairs at 6.42 Å and in none at 7.30 Å. The real crystal's pattern can be another.", "It isn't an altermagnet, since a translation takes one spin's atoms to the other's, which makes the two spins' bands the same at every k-point. None of the orders that were searched is one.", "The remaining notes are on the crystal's structure and ground state.", "The magnetic order is undecided, since the lowest states are too close to rank with confidence."]}}